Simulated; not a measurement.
{"formula": "NaCu2UCl8", "space_group": "P-1", "property": "effective masses", "method": {"name": "r²SCAN+U without spin–orbit coupling or phonons, as the bare bands' conductivity masses, averaged over each edge's carriers at 300 K", "program": "The DFT code and BoltzTraP2 26.3.1"}, "notes": ["A carrier's mass is the harmonic mean over directions.", "The distance to the next band is the least at one k-point, among the states within 0.1 eV of the edge.", "The moments are held in their order, which a real crystal may have lost at 300 K. Another order, even of nearly the same energy, can halve or double a heavy mass.", "Values are capped at 50 mₑ. A heavier mass is only rough, and the interpolation's noise can make it far too light.", "These masses can depend strongly on the U, and with the same U two codes differed by a quarter in one of our tests. Real carriers in such a crystal may hop as small polarons, which are left out.", "In reality an actinide's 5f bands are much changed by spin–orbit coupling and by correlation, which are left out, so the figures for any edge that is made of them are only a rough guide.", "The remaining notes are on the crystal's structure and ground state.", "r²SCAN binds monovalent Cu in halides too weakly against divalent Cu and the metal, by 0.3 to 0.5 eV for each Cu atom in our tests against measurement. So it makes the real CuCl, CuBr and CuI unstable, and halides with less Cu too stable.", "The ground state's moments on uranium are the spins alone, without the orbital moments that spin–orbit coupling brings. The real moments on uranium, and their order, may be quite different, or they may vanish.", "r²SCAN+U can choose the wrong magnetic order, or give one to a crystal that really has none."], "caution": "Some of these results are doubtful; see the notes after them.", "values": {"electron_mass_mₑ": 20, "electron_masses_by_direction_mₑ": {"along b": 7.1, "at 16° from [1−11]": "over 50", "at 15° from [10−1]": "over 50"}, "electron_density_of_states_mass_mₑ": 10, "effective_density_of_conduction_states_at_300_K_per_cm3": 8.4e+20, "distance_to_the_next_conduction_band_of_its_spin_eV": 1.01, "hole_mass_mₑ": 21, "hole_masses_by_direction_mₑ": {"at 9° from [1−11]": 11, "at 18° from [111]": 22, "at 15° from [10−1]": "over 50"}, "hole_density_of_states_mass_mₑ": 9.4, "effective_density_of_valence_states_at_300_K_per_cm3": 7.3e+20, "distance_to_the_next_valence_band_of_its_spin_eV": 0.14}, "structure": {"cell": {"a": 6.294, "b": 6.643, "c": 8.301, "alpha": 72, "beta": 89.82, "gamma": 76.09}, "sites": [["Na", "1a", 0, 0, 0], ["Cu", "2i", 0.4442, 0.3629, 0.1649], ["U", "1b", 0, 0, 0.5], ["Cl", "2i", 0.1003, 0.2252, 0.6782], ["Cl", "2i", 0.1132, 0.2482, 0.2007], ["Cl", "2i", 0.4029, 0.7418, 0.5622], ["Cl", "2i", 0.4295, 0.7248, 0.0638]], "relaxed_in": "r²SCAN+U (U = 1 eV on uranium)", "starting_structure": "a calculated one from the Alexandria database"}, "ground_state": {"method": "r²SCAN+U", "program": "dft", "energy_above_hull_meV_per_atom": 25, "magnetic_order": "antiferromagnetic"}, "notes_on_the_results": {"notes": ["Electrons: 7.07 mₑ along b, 99 at 16° from [1−11] and 1500 at 15° from [10−1], with a harmonic mean of 19.7. Their density-of-states mass, with all bands and valleys, is 10.4 mₑ. At the edge's own wavevector, the next band of its spin lies 1.12 eV higher. Among the states within 0.1 eV of the edge, that vertical distance falls to about 1.01 eV.", "Holes: 10.6 mₑ at 9° from [1−11], 22.5 at 18° from [111] and 240 at 15° from [10−1], with a harmonic mean of 21.0. Their density-of-states mass, with all bands and valleys, is 9.44 mₑ. At the edge's own wavevector, the next band of its spin lies 0.32 eV lower. Among the states within 0.1 eV of the edge, that vertical distance falls to about 0.14 eV.", "The gap of these bands, 0.44 eV, is well under HSE06's, 1.02, so their edges may be other states than the real ones, or have other shapes.", "The magnetic cell is twice as large as the crystal's primitive cell. That folds the bands, so the next band can be the same one, brought from another wavevector.", "The remaining notes are on the crystal's structure and ground state.", "Against the structure on which the magnetic orders were first compared, the lowest one's relaxation shifts atoms by up to 0.06 Å.", "The crystal has moments on Cu, which has no U, and in our tests on such compounds the gap in r²SCAN+U was typically a third of HSE06's."], "on_the_method": {"known_error": "We have no test on magnets or on bands as narrow as its electrons' and holes', whose masses depend strongly on the functional and the U, and whose real carriers often hop as small polarons."}}, "run_times": {"this_property": ["r²SCAN+U single point with band energies, 4 runs (24 atoms, 72 k-points, spin-polarised): from 9.2 min to 19 min (both of those: bands at 320 k-points) on 32 vCPUs (Intel Xeon), summing to 54 min.", "BoltzTraP2, band interpolation and Boltzmann transport (24 atoms, 12 bands, 50 irreducible k-points): 4 s on 4 vCPUs (Intel Xeon).", "Together these used 29 vCPU-hours."]}}